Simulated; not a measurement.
{"step": "AlI2* + CuI* → AlI3* + Cu*", "face": "η₂-CuAl(001)", "about": "Part of a network of reactions for the thermal atomic layer deposition of CuAl on itself. The slab was cut from the crystal at rev-vdW-DF2's lattice (a = 12.064, b = 4.085, c = 6.914 Å), and is 11.3 Å thick, with its lowest 70% of atoms held and Al and Cu outermost. That cell is monoclinic, with β = 124.9°. In rev-vdW-DF2 it had the lowest surface energy of 43 endings of 6 low-index faces that aren't polar, each in its smallest cell, at chemical potentials midway between those of the film's equilibria with its two neighbouring solids. In rev-vdW-DF2's tests of this slab with Cl, CO and an adatom, a finer k-mesh than the energies' moved an energy of adsorption by up to 0.02 eV (1.6%), a wider cell (where the site was the same) by 0.01 eV (1.1%), and more held layers by 0.05 eV (3.6%), where the percentages are of those energies' mean size. The film is taken to be this form of the crystal, though it may grow in another, or be amorphous.", "method": "Plane-wave PAW DFT in our DFT code. rev-vdW-DF2 made the structures and vibrations, from starts that learned potentials proposed, and r²SCAN+rVV10, optB88-vdW and RPBE are single points on those structures. optB88-vdW is close kin to rev-vdW-DF2, so their agreement shows little, and RPBE has no dispersion, so it binds large fragments too weakly. A star marks what is adsorbed. Each fragment is alone in its cell on a clean face, where a film that grows is crowded and rough. Energies are electronic, with no zero-point energy unless they say so. The slab is Al60Cu55, with its lowest 80 atoms held, in a cell of 1.23 nm² by 30 Å, with a dipole correction. Its k-mesh is 2×2 shifted for structures and 3×3 shifted for energies, which are extrapolated from a Gaussian smearing of 0.2 eV. Each energy had a search for lower electronic states. rev-vdW-DF2's also tested for a magnet, and the other methods have spin only where it found one. Wavenumbers are with the slab held still, so by the reduced mass the stretch of a bond to one of its atoms is too low, by up to about half where that atom is much the lighter. Reactants and products are each at their lowest found, and apart, from runs that aren't among those timed here. For a metal complex that any cycle doses, a whole silane, H2, O2, O3 and N2O, that is only among the forms in which it lands from the gas. Atoms count as bonded within 1.22 times the sum of their covalent radii plus 0.1 Å, and hollows of different stacking aren't told apart.", "search": "The learned potential PET-MAD began 18 scans and 40 guesses with the bonds half made, and refined the lowest, which it also tried at 24 other places. Another learned potential climbed from 32 copies of the lowest tops. DFT tried 3 of the lowest paths, and a lower one may exist. Moves between sites and conformers are taken to be faster than the step. One calculator jumped between all these structures, which is the likely cause of any warning on its trajectory's energy.", "known_errors": ["Against 15 barriers of small molecules on Ru, Rh, Ir and NiAl, derived from measurements (three are those of functionals that match molecular beams, one of them RPBE), the mean absolute error was 0.41 eV (46% of the mean size) in rev-vdW-DF2, 0.50 (55%) in r²SCAN+rVV10, 0.35 (39%) in optB88-vdW and 0.16 (18%) in RPBE. On average rev-vdW-DF2 put the 7 from the gas 0.56 eV (77%) too low, the 5 splittings on the surface 0.29 eV (31%) too low and the 3 recombinations 0.28 eV (22%) too high. In rev-vdW-DF2, 29 differences between them of over 0.2 eV (0.87 on average) were 58% off, and 86% had the right sign. So rev-vdW-DF2 missed our pass mark (0.2 eV and 25%, with differences under 50% off and 85% right in sign). RPBE met it. Trends between faces are barely tested. No measured case had a halogen, a precursor or a large ligand, or was on Mo or a silicide.", "In all 26 whole reactions that were checked against tabulated enthalpies (of metal halides, carbonyls and RuO₄), all four methods put the way from the gaseous precursor to the film too far uphill, by a mean 1.6 to 1.9 eV a molecule (47% to 57% of the mean size). Their spread doesn't show this error, and how it's shared among the steps is unknown.", "A random 162 steps were searched again on PET-MAD alone, about three times as hard and from another seed. In rev-vdW-DF2 its top was over 0.1 eV lower (about 14% of a typical barrier) in 24, and that much higher in 11. Only 10 of the lower ones were converged saddles that lead to the products, and those were at most 0.5 eV lower.", "As a test of the program alone, VASP made r²SCAN+rVV10 single points on the same structures for 1099 steps of smaller fragments without spin. Its barriers differed from our DFT code's by a mean 0.004 eV (0.6% of their mean size), and by at most 0.03."], "outcome": "The top is a saddle that was converged on DFT's forces, with a negative curvature along its mode. DFT relaxations from its two sides gave the structures before and after it. Those could stop at 0.05 eV/Å, so either may be a shelf and no true minimum.", "reaction_energy_eV": {"rev-vdW-DF2": 0.37, "r²SCAN+rVV10": 0.53, "optB88-vdW": 0.29, "RPBE": 0.33, "range": "0.24 eV, 63% of their mean size (0.24 eV without RPBE)", "signs": "agree"}, "in_rev-vdW-DF2": {"apart": {"AlI2*": "Al to 3 Al and 2 Cu; I to 1 Al (×2)", "CuI*": "Cu to 3 Al and 2 Cu; I to 1 Al", "AlI3*": "Al to 1 Cu; I to 1 Al (×2)", "Cu*": "Cu to 3 Al and 2 Cu"}, "along_the_path": {"before": {"eV_against_the_top_on_the_structures_mesh": -0.6, "parting_Cu4–I5_Å": 2.56, "forming_Al1–I5_Å": 4.84, "bonded": "Al to 2 Al and 1 Cu; I to 1 Al (×2); Cu to 3 Al and 2 Cu"}, "top": {"eV_against_the_top_on_the_structures_mesh": 0.0, "parting_Cu4–I5_Å": 3.55, "forming_Al1–I5_Å": 3.45, "bonded": "Al to 2 Al and 1 Cu; I to 1 Al (×2); Cu to 3 Al and 2 Cu"}, "after": {"eV_against_the_top_on_the_structures_mesh": -0.4, "parting_Cu4–I5_Å": 4.79, "forming_Al1–I5_Å": 2.74, "bonded": "Al to 2 Al and 1 Cu; I to 1 Al (×2); Cu to 3 Al and 2 Cu"}}, "at_the_top": {"bonds_to_the_slab_Å": {"Al1–Cu(s)": [2.35], "Al1–Al(s)": [2.98, 3.06], "I2–Al(s)": [2.83], "Cu4–Cu(s)": [2.46, 2.54], "Cu4–Al(s)": [2.46, 2.5, 2.53], "I5–Al(s)": [2.75]}, "own_bonds_Å": {"Al1–I2": 2.72, "Al1–I3": 2.52}, "bader_charge_e": -1.16, "bader_charges_e": {"Al1": 1.48, "I2": -0.71, "I3": -0.7, "Cu4": -0.61, "I5": -0.62}, "work_function_eV": {"clean": 4.09, "with_it": 4.72}, "d_band_centre_of_the_bonded_atoms_when_clean_eV": -3.6, "largest_move_of_a_slab_atom_Å": 0.32, "wavenumbers_cm-1": "42i 13 23 26 39 61 78 84 91 105 106 127 144 245 367", "structure_Å": "Al1 0.00 0.00 2.19; I2 1.97 1.82 2.64; I3 -0.49 -1.11 4.40; Cu4 -3.92 5.43 1.09; I5 -1.84 2.90 2.49; Cu(s) -0.49 -0.80 0.03; Al(s) -1.54 1.50 0.14; Al(s) 1.99 -0.70 -0.01; Al(s) 1.82 2.99 0.07; Cu(s) -3.81 5.54 -1.37; Al(s) -5.21 7.26 0.00; Al(s) -1.65 5.07 0.02; Cu(s) -2.71 7.40 0.03; Al(s) -5.05 3.46 0.12"}}, "run_times": ["a search for a fragment's poses with the learned potential PET-MAD (118 atoms): 481 s on 16 vCPUs (AMD EPYC).", "a search for a step's saddles with the learned potential PET-MAD (120 atoms): 1,708 s on 16 vCPUs (Intel Xeon).", "rev-vdW-DF2 search for a saddle and its ends in our DFT code, with the learned potential PET-MAD choosing the steps, 2 runs (120 atoms): 1,974 to 2,436 s each on 16 vCPUs (AMD EPYC, Intel Xeon).", "rev-vdW-DF2 relaxation of a slab in our DFT code (115 atoms): 109 s on 16 vCPUs (Intel Xeon).", "rev-vdW-DF2 single point on a slab in our DFT code, with a search for lower electronic states, 3 runs (115 to 120 atoms): 36 to 1,186 s each on 16 vCPUs (AMD EPYC, Intel Xeon).", "r²SCAN+rVV10 single point on a slab in our DFT code, with a search for lower electronic states, 2 runs (115 to 120 atoms): 218 to 228 s each on 16 vCPUs (AMD EPYC).", "optB88-vdW single point on a slab in our DFT code, with a search for lower electronic states, 2 runs (115 to 120 atoms): 70 to 135 s each on 16 vCPUs (AMD EPYC, Intel Xeon).", "RPBE single point on a slab in our DFT code, with a search for lower electronic states, 2 runs (115 to 120 atoms): 65 to 85 s each on 16 vCPUs (AMD EPYC).", "searches for saddles and their ends with a learned potential, and not DFT (120 atoms): 37 s on one shared H100.", "rev-vdW-DF2 force constants of an adsorbate by finite differences in our DFT code (120 atoms): 1,201 s on 16 vCPUs (Intel Xeon)."]}